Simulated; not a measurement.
{"film": "amorphous Al₂SiO₅", "guest": "La", "method": "Plane-wave PAW DFT in our DFT code, at Γ, in fixed periodic cells with one added atom of the guest. Many starts were proposed by a learned potential, and r²SCAN found every structure here, with a cutoff of 330 eV, coarse grids and a held total spin. Energies are single points at those structures, with a free spin and the program's search for lower electronic states, in r²SCAN, r²SCAN+rVV10 and PBEsol at 570 eV, and in HSE06 and DD-PBE0 at 510 eV. (The cutoffs are smooth, and the program's warnings quote their upper ends, 10% higher.) Another method may prefer another site, spin or path than r²SCAN's. DD-PBE0 is PBE0 with 1/ε∞ of exact exchange, here 0.39. A full shell with a wide gap was tested for a magnetic state only in r²SCAN. There is no spin–orbit coupling, and no thermal or zero-point term. A cell's highest filled and lowest empty Kohn–Sham levels are given where they lie at the guest, shifted for its images, which can put them outside the gap.", "cells": "The film is modelled by 6 periodic cells, with no surface, which were chosen from 8 for a low energy, a wide gap and few dangling bonds. First the learned potential PET-MAD-S 1.6 quenched them from the melt at a median rate of about 70 K/ps, with springs to keep hot anions from pairing. r²SCAN, in an earlier build of our DFT code, then aged each by keeping whichever of over 100 local disturbances lowered it, and r²SCAN+rVV10 relaxed it to zero stress. This record uses 2 of them.", "check_against_measurements": "We found no measured energy of solution or charge level to check these against. Ten ions' bonds in silica, two silicate glasses and As₂Se₃ were a mean of 3.7% from those in X-ray absorption, and mostly too long, which missed our mark of 3%. The measured ions have compensating charges nearby, which these lack, and six are in a glass of another composition.", "known_errors": "Cells scatter by a median 0.14 eV, and in 10 trials another seed's first search moved the stablest energy by a mean of 0.15 eV (each about 6% of a typical one), and at worst by 0.65 eV. In cells four times as large, 9 energies at charge +1 moved by a mean of 0.02 eV (about 1%), 16 at +2 by 0.10 eV (2%), and 10 at higher charges by 0.25 eV (5%), and at worst by 0.53 eV. About a tenth of charged sites have a potential that is centred away from the guest, and can be further off. VASP's r²SCAN, at the same structures, differed from 21 energies of solution by a mean of 0.04 eV (1.5%). A search twice as hard found a site over 0.1 eV lower for 16 of 81 charges, and ended that much higher for 3. Real films have rarer and deeper sites, and other defects, than a few small cells do, and their density may differ.", "film_alone": {"atoms_in_a_cell": {"Al": 28, "O": 70, "Si": 14}, "density_g_per_cm3": 2.85, "r²SCAN_permittivity_at_Γ_as_a_median_of_three_cells": {"static": 6.53, "optical": 2.55}, "gap_at_Γ_eV": {"r²SCAN": 4.64, "r²SCAN+rVV10": 4.55, "PBEsol": 3.92, "HSE06": 5.75, "DD-PBE0": 7.94}}, "definitions": "An energy of solution is that of moving one atom from its own crystal (fcc La, relaxed in each semilocal method on a dense mesh), or from the vacuum, to the lowest site found in a cell. Any electrons go to or from the middle of that method's gap. A real contact sets another Fermi level, and each eV higher adds the charge × 1 eV, so a negative energy needn't mean that the metal dissolves. A charge is the whole cell's, and needn't be the guest's oxidation state. Its images are corrected by Kumagai and Oba's scheme. Charges from 0 to +3 were tried. A learned potential relaxed over 100 starts in a cell, in its voids and its bonds, and at each charge r²SCAN relaxed the lowest few and some others. In cell 1 r²SCAN also started from low sites found there for In. In cell 2 r²SCAN also started from low sites found there for In. The guest replaces no atom, so a slow reaction with the film could end lower. A charge has values only if r²SCAN leaves no loose electron, hole or spin in the film in at least half of the cells, though the film's own bonds may take up or give a pair of electrons. A level under 0 or over the gap lies in a band. Two of the film's atoms count as bonded up to 0.33 Å over their covalent radii's sum, unless both are Si, Ge, B or P and they share two or more N, O or C neighbours. A bond is listed as broken or made only if their distance also changes by over 0.5 Å, and a metal's contacts with metals, Si or Ge aren't listed.", "stablest_charge_at_mid-gap": {"r²SCAN": "+3", "r²SCAN+rVV10": "+3", "PBEsol": "+3", "HSE06": "+3", "DD-PBE0": "+3"}, "its_mean_energy_of_solution_eV": {"from_its_crystal": {"r²SCAN": -3.85, "r²SCAN+rVV10": -4.22, "PBEsol": -3.86}, "from_the_free_atom": {"r²SCAN": -7.78, "r²SCAN+rVV10": -8.44, "PBEsol": -8.6, "HSE06": -8.35, "DD-PBE0": -9.09}}, "references'_moments_μB": {"the_free_atom": {"r²SCAN": 3.0, "r²SCAN+rVV10": 3.0, "PBEsol": 1.0, "HSE06": 1.0, "DD-PBE0": 3.0}}, "mean_charge_levels_over_the_valence_edge_eV": {"r²SCAN": {"+3/+1": 3.14, "+1/0": 3.58}, "r²SCAN+rVV10": {"+3/+1": 3.12, "+1/0": 3.54}, "PBEsol": {"+3/+1": 2.73, "+1/0": 3.38}, "HSE06": {"+3/+1": 3.97, "+1/0": 4.61}, "DD-PBE0": {"+3/+1": 5.33, "+1/0": 6.01}}, "methods_agree_on": {"the_stablest_charge": true, "the_sign_from_its_crystal": true, "the_sign_from_the_free_atom": true}, "by_charge": {"0": {"mean_from_its_crystal_eV": {"r²SCAN": -0.94, "r²SCAN+rVV10": -1.26, "PBEsol": -0.91}, "mean_from_the_free_atom_eV": {"r²SCAN": -4.87, "r²SCAN+rVV10": -5.48, "PBEsol": -5.66, "HSE06": -4.42, "DD-PBE0": -4.33}, "r²SCAN_lowest_sites": {"cell 1": {"from_its_crystal_eV": -0.68, "film's_bonds_changed": {"broken": {"Al–O": 2, "Si–O": 2}, "made": {"Al–O": 1, "Si–O": 1}}, "neighbours_Å": "O 2.31, O 2.47, O 2.47, O 2.57, O 2.60, O 2.68, O 2.79, O 2.98, O 3.00", "guest's_Bader_charge_e": 2.26, "cell's_moment_μB": 1.0, "guest's_Hirshfeld_moment_μB": 0.02, "atoms_within_3.6_Å_of_the_guest_xyz": "O 0.03 -2.07 -1.02; O -2.42 -0.28 0.39; O 1.93 -0.02 -1.55; O 1.00 1.99 1.28; O -1.05 -0.21 -2.37; O 2.35 -0.98 0.83; O 0.40 2.56 -1.05; O -1.32 0.86 2.54; O -0.74 -2.48 1.53; Si 3.10 -0.88 -0.67; Si 1.55 2.93 0.05; Al -0.32 2.31 2.39; Si -1.18 -1.86 -2.59; O -2.52 2.33 -0.04; Al -1.11 -3.31 0.01; Si -3.42 0.99 0.09"}, "cell 2": {"from_its_crystal_eV": -1.21, "film's_bonds_changed": {"broken": {"Al–O": 2, "Si–O": 1}}, "neighbours_Å": "O 2.45, O 2.48, O 2.50, O 2.52, O 2.64, O 2.68, O 2.71, O 2.97", "guest's_Bader_charge_e": 1.87, "cell's_moment_μB": 1.0, "guest's_Hirshfeld_moment_μB": 0.33, "atoms_within_3.6_Å_of_the_guest_xyz": "O 1.97 -0.69 1.28; O -2.26 -1.02 0.22; O 0.13 -2.48 0.31; O 0.54 1.25 2.12; O 0.46 2.55 -0.49; O 1.72 -0.05 -2.05; O -0.10 -1.72 -2.08; O -0.64 0.60 -2.84; Si 0.50 -0.56 -3.00; Si 1.99 0.52 2.37; Si -0.15 -3.05 -1.19; Al -1.01 2.16 2.40; Al -1.21 3.26 -0.43; Al -3.44 0.27 0.61"}}}, "+1": {"mean_from_its_crystal_eV": {"r²SCAN": -2.2, "r²SCAN+rVV10": -2.53, "PBEsol": -2.33}, "mean_from_the_free_atom_eV": {"r²SCAN": -6.13, "r²SCAN+rVV10": -6.75, "PBEsol": -7.07, "HSE06": -6.16, "DD-PBE0": -6.37}, "r²SCAN_lowest_sites": {"cell 1": {"from_its_crystal_eV": -2.03, "charge_correction_in_that_eV": 0.48, "film's_bonds_changed": {"broken": {"Al–O": 1, "Si–O": 1}}, "neighbours_Å": "O 2.21, O 2.36, O 2.50, O 2.57, O 2.69, O 2.76, O 2.88, O 2.90, O 3.29", "guest's_Bader_charge_e": 2.23, "cell's_moment_μB": 0, "highest_filled_level": {"over_the_film's_valence_edge_eV": 1.11, "share_on_the_guest": 0.01}, "atoms_within_3.6_Å_of_the_guest_xyz": "O -0.09 -2.08 -0.74; O 1.77 -0.01 -1.56; O 0.81 1.99 1.28; O 2.27 -0.90 0.80; O -1.03 -0.31 -2.47; O 0.39 2.50 -1.11; O -1.42 0.59 2.43; O -2.76 -0.56 -0.71; O -1.06 -2.43 1.66; Si 2.98 -0.84 -0.72; Si -2.11 -1.42 -2.02; Si 1.45 2.91 0.09; Al -0.52 2.16 2.39; O -2.55 2.08 -0.12; Al -1.22 -3.32 0.14; Al 2.22 1.55 -2.36"}, "cell 2": {"from_its_crystal_eV": -2.37, "charge_correction_in_that_eV": 0.44, "film's_bonds_changed": {"broken": {"Al–O": 2, "Si–O": 1}, "made": {"Si–O": 1}}, "neighbours_Å": "O 2.24, O 2.44, O 2.44, O 2.51, O 2.57, O 2.67", "guest's_Bader_charge_e": 2.24, "cell's_moment_μB": 0, "lowest_empty_level": {"over_the_film's_valence_edge_eV": 3.79, "share_on_the_guest": 0.69}, "atoms_within_3.6_Å_of_the_guest_xyz": "O 1.43 -0.49 -1.66; O 1.90 -0.44 1.47; O 0.20 -2.21 1.02; O -0.06 2.42 0.65; O -2.27 0.98 0.68; O -2.17 -0.21 -1.53; Si 1.70 -2.08 1.71; Al -1.77 2.69 0.95; O -2.72 -1.74 1.20; Al 0.72 -0.80 -3.30; Al -3.02 1.38 -1.11; Al -1.41 -3.00 1.28; O -1.01 -1.51 -3.06; Al -3.07 -0.09 1.82"}}}, "+3": {"mean_from_its_crystal_eV": {"r²SCAN": -3.85, "r²SCAN+rVV10": -4.22, "PBEsol": -3.86}, "mean_from_the_free_atom_eV": {"r²SCAN": -7.78, "r²SCAN+rVV10": -8.44, "PBEsol": -8.6, "HSE06": -8.35, "DD-PBE0": -9.09}, "r²SCAN_lowest_sites": {"cell 1": {"from_its_crystal_eV": -4.17, "charge_correction_in_that_eV": 2.04, "film's_bonds_changed": {"broken": {"Al–O": 4}, "made": {"Al–O": 3, "Si–O": 1}}, "neighbours_Å": "O 2.33, O 2.41, O 2.48, O 2.57, O 2.65, O 2.68, O 2.79, O 2.87, O 3.22", "guest's_Bader_charge_e": 2.23, "cell's_moment_μB": 0, "atoms_within_3.6_Å_of_the_guest_xyz": "O 1.34 -1.79 -0.67; O 0.00 2.07 1.23; O 2.19 -0.01 1.15; O 0.59 2.14 -1.30; O 0.52 -1.89 1.78; O -2.66 0.16 -0.25; O -1.81 -0.73 1.99; O -1.34 0.70 -2.44; Si -1.05 -2.24 1.84; Al 2.29 -2.00 0.88; O -1.70 -1.72 -2.12; Si -0.05 1.72 -2.73; O -1.60 -2.78 0.42; Al 0.88 3.25 0.14; O 0.84 0.40 -3.26; Si -3.14 -0.16 1.28; Al -0.67 -0.84 -3.32; Si 0.03 2.04 2.91; Al -2.99 -0.43 -1.88; O 0.73 0.73 3.41"}, "cell 2": {"from_its_crystal_eV": -3.52, "charge_correction_in_that_eV": 2.55, "film's_bonds_changed": {"broken": {"Al–O": 1, "Si–O": 1}, "made": {"Si–O": 1}}, "neighbours_Å": "O 2.40, O 2.49, O 2.59, O 2.60, O 2.71, O 2.72, O 2.76, O 2.84, O 2.90", "guest's_Bader_charge_e": 2.28, "cell's_moment_μB": 0, "lowest_empty_level": {"over_the_film's_valence_edge_eV": 2.55, "share_on_the_guest": 0.95}, "atoms_within_3.6_Å_of_the_guest_xyz": "O -0.17 -1.39 -1.95; O -2.25 -0.72 -0.77; O 0.72 1.48 -2.00; O 1.82 0.18 1.86; O 0.03 -1.42 2.31; O 0.89 -2.57 0.05; O -1.26 2.22 1.06; O 2.69 0.80 -0.44; O 1.29 2.45 0.86; Si 2.54 1.39 1.06; Si 0.83 -2.65 -1.58; Al -1.93 -1.21 -2.46; Si 1.62 -1.12 2.80; Si -0.09 3.33 0.83; Al -0.06 -3.09 1.51; O -1.57 0.53 -3.04; Si -3.56 0.01 -0.19; Si -0.08 1.19 -3.39; Al 2.51 1.76 -1.88"}}}}, "charges_with_no_value": {"+2": "In r²SCAN an electron lies in the film, away from the guest, in most or all of the cells."}, "doubts": ["Some of these results are doubtful; see the notes after them."], "notes_on_the_results": {"doubts": ["At charge 0 in cell 1, in r²SCAN, r²SCAN+rVV10 and PBEsol, an electron lies in the film, away from the guest.", "At charge 0 in cell 1, in HSE06 and DD-PBE0, much of the spin lies in the film, away from the guest.", "At charge +1 in cell 2, in r²SCAN, r²SCAN+rVV10, PBEsol and HSE06, an electron lies in the film, away from the guest."]}, "run_times": ["the guest's starting places, by geometry alone, 2 runs: 9 to 10 s each on 4 vCPUs (Intel Xeon).", "relaxations with a learned potential, and not DFT, 16 runs (113 atoms): 8 to 27 s each on one shared H100.", "relaxations at each charge, in r²SCAN at the searches' cutoff, in our DFT code, 2 runs (113 atoms): 1,378 to 1,513 s each on 16 vCPUs (AMD EPYC 9755, Intel Xeon 6975P-C).", "relaxations at each charge, in r²SCAN at the searches' cutoff, in our DFT code, 6 runs (113 atoms): 52 to 259 s each on 4 vCPUs (AMD EPYC 9755).", "single points in r²SCAN, then r²SCAN+rVV10, then PBEsol, with the search for lower states, in our DFT code, 8 runs (112 to 113 atoms): 40 to 218 s each on 8 vCPUs (AMD EPYC, AMD EPYC 9755).", "single points in HSE06, then DD-PBE0, with the search for lower states, in our DFT code, 2 runs (112 atoms): 13 to 15 s each on one H200.", "relaxations of the film with the guest taken out, in r²SCAN at the searches' cutoff, in our DFT code, 3 runs (112 atoms): 148 to 303 s each on 4 vCPUs (AMD EPYC 9755).", "single points in r²SCAN, with the search for lower states, in our DFT code, 2 runs (112 atoms): 52 to 67 s each on 8 vCPUs (AMD EPYC 9755, Intel Xeon).", "single points in HSE06, then DD-PBE0, with the search for lower states, in our DFT code, 6 runs (113 atoms): 14 to 26 s each on one H100.", "the free atom in r²SCAN, in our DFT code (1 atoms): 119 s on 8 vCPUs (AMD EPYC).", "the free atom in r²SCAN+rVV10, in our DFT code (1 atoms): 150 s on 8 vCPUs (AMD EPYC).", "the free atom in PBEsol, in our DFT code (1 atoms): 238 s on 8 vCPUs (AMD EPYC).", "the free atom in HSE06, in our DFT code (1 atoms): 66 s on 8 vCPUs (AMD EPYC).", "the free atom in DD-PBE0, in our DFT code (1 atoms): 709 s on 8 vCPUs (Intel Xeon).", "the guest's own crystal, relaxed in r²SCAN, in our DFT code (1 atoms): 37 s on 8 vCPUs (AMD EPYC).", "the guest's own crystal, relaxed in r²SCAN+rVV10, in our DFT code (1 atoms): 22 s on 8 vCPUs (AMD EPYC).", "the guest's own crystal, relaxed in PBEsol, in our DFT code (1 atoms): 11 s on 8 vCPUs (AMD EPYC)."]}